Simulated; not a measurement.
{"material": "amorphous SiO₂/largely crystalline HfO₂ with an oxide layer of 50% Hg and 50% Zr", "family": "dipole layers between amorphous silica and largely crystalline hafnia", "design": {"dopant": "Zr", "codopant": "Hg", "share": 50}, "added_cations_1e14_per_cm2": {"Hg": 3.63, "Zr": 3.63}, "method": "Learned potentials made this structure. NEP89 quenched the two films, and PET-MAD relaxed them, and then, with every mass set to 25 u, melted the middle of the stack at 5000 K, held it at 3200 K for 4.5 ps, cooled it to 1400 K in 9 ps and then to 100 K, and relaxed it. r²SCAN at 500 eV (PAW, Γ point, dipole correction) then relaxed it for up to 12 steps, towards 0.12 eV/Å. Atoms tagged 0 stayed where the potentials put them, and those tagged 2 moved as one body. The undoped stacks' and crystalline oxides' values were calculated beforehand in the DFT code, with the same PAW files. A threshold shift is the vacuum step of a blank, which is the same stack with a layer of HfO₂, less this stack's.", "check_against_measurements": "This method missed its check: for six elements, differences between mean shifts were 0.32 V off, where 0.25 was allowed and predicting no change gives 0.44. That supports a large change's direction, and not its size. The other quantities are unchecked. No measured shift was compared for Hg. No measured shift was compared for Zr.", "limits": "There is no silicon channel, gate metal or fixed charge, and the layer was put at the interface by hand. The potentials have no explicit long-range electrostatics. PET-MAD's energies favour large dipoles more than r²SCAN's do, so it probably exaggerates differences between layers. The slab's free faces can set its gap. The melt's height is fixed by an assumed volume for each oxide, which the added thickness mostly repeats.", "note": "This is one small glass. Its step scatters from glass to glass by 0.6 to 1.2 V, depending on the layer, so only the mean of many is a prediction. A state's shares are as the DFT code divides it among the atoms, and another division would give other shares.", "zero_of_the_shifts": "The blank only adds HfO₂ to HfO₂, which should shift nothing, yet its vacuum step lies 0.26 ± 0.05 V from that of the stack with no layer, for an unknown cause. So the zero of these shifts is unsure by about that much, and those from the blank were mostly more negative than the measured ones.", "r2SCAN": {"vacuum_step_hafnia_less_silica_eV": -2.108, "slab_gap_eV": 2.804, "highest_filled_state_shares": {"O": 0.9, "Si": 0.03, "Hf": 0.01, "Hg": 0.06, "Zr": 0.01}, "lowest_empty_state_shares": {"O": 0.5, "Si": 0.02, "Hf": 0.04, "Hg": 0.42, "Zr": 0.02}, "threshold_shift_V": 0.332, "largest_force_left_eV_per_angstrom": 0.086, "dopants": {"Hg": {"effective_coordination_number": 2.43, "oxygen_bond_angstrom": 2.089, "share_of_its_oxygens_on_Si": 0.56, "share_of_its_oxygens_on_Hf": 0.44}, "Zr": {"effective_coordination_number": 6.1, "oxygen_bond_angstrom": 2.131, "share_of_its_oxygens_on_Si": 0.0, "share_of_its_oxygens_on_Hf": 0.89}}, "Si_O_Si_bridges": 44, "oxygens_on_one_Si": 8, "O_O_bonds": 0}, "structure_from_the_learned_potentials": {"cell_angstrom": [10.5, 10.5, 30.0], "elements": "O O Si O Si Si Si O O O O Si O O O O O O O Si O Si O Si O Si Si O O Si O Si O O O O O Si O O Si O Si Si O O Si O O O O Si Si O O O Si O Si O O O O O O O O Si O Si Si O O O O O Hf O O Hf Hf Hf O O Hf O O O O O Hf O O Hf Hf Hf Hf O O O O O Hf O Hf O O O Hf O O O O O O O Hf Hf Hf Hf Hf O Hf Hf O O O O O O Hf O O Hf O O O Hf O O Hf O O O O Hg O O O Hg O O Hg O Hg Zr Zr O O Zr O O O Zr", "tags": "10101110010010010110101010010010010000111011101000000100111001110110001011212111111121122221121212111121122121122222111111212111111121111221111111111111111111111111", "positions_angstrom": [[3.698, 1.327, 10.301], [4.858, 1.587, 7.87], [4.986, 6.856, 9.734], [4.294, 5.002, 6.948], [0.879, 10.228, 12.946], [3.628, 0.938, 11.928], [2.53, 7.837, 14.169], [9.667, 4.363, 6.353], [8.791, 8.791, 8.496], [2.094, 0.443, 12.143], [9.619, 6.216, 8.016], [8.195, 3.984, 6.973], [4.113, 6.04, 10.787], [8.882, 0.385, 5.401], [7.023, 5.058, 6.617], [10.207, 3.741, 10.591], [2.601, 3.229, 6.137], [0.243, 0.663, 14.096], [8.5, 1.217, 12.551], [2.325, 1.642, 6.238], [1.411, 8.865, 13.633], [7.65, 1.052, 6.247], [3.873, 8.683, 14.535], [9.894, 7.629, 8.752], [5.921, 8.068, 13.021], [5.708, 5.776, 7.205], [1.197, 8.036, 6.477], [10.328, 5.739, 12.304], [0.794, 8.129, 8.074], [0.125, 5.529, 6.922], [6.024, 7.841, 10.463], [8.999, 10.402, 8.502], [2.305, 1.253, 7.841], [1.957, 7.238, 15.558], [0.942, 1.291, 5.495], [7.701, 0.554, 7.799], [5.988, 5.991, 8.793], [3.509, 1.893, 8.747], [7.498, 9.666, 11.437], [8.188, 7.338, 12.23], [3.409, 5.515, 12.151], [0.524, 9.231, 5.624], [6.903, 8.218, 11.754], [5.158, 9.292, 13.749], [0.446, 3.312, 13.101], [8.339, 3.732, 8.57], [0.57, 4.333, 11.876], [3.242, 3.494, 8.757], [4.696, 9.592, 7.313], [5.389, 7.23, 6.543], [7.774, 2.646, 6.194], [4.857, 0.524, 6.612], [4.173, 8.086, 7.221], [8.345, 5.523, 10.496], [3.883, 7.493, 8.715], [3.593, 0.827, 5.628], [8.622, 3.961, 10.136], [2.807, 6.727, 13.042], [9.269, 6.514, 11.373], [1.544, 5.079, 7.582], [6.196, 0.616, 5.714], [1.448, 1.264, 16.685], [4.024, 2.212, 12.846], [10.089, 7.443, 10.333], [0.556, 6.672, 5.856], [9.14, 0.546, 9.965], [2.143, 4.619, 11.633], [10.387, 0.167, 5.981], [2.803, 8.039, 6.36], [2.924, 4.26, 7.352], [8.827, 0.081, 11.486], [10.269, 0.291, 7.592], [4.862, 2.792, 21.338], [5.187, 1.066, 18.981], [5.938, 4.537, 22.775], [6.926, 6.128, 16.203], [1.663, 6.283, 23.752], [4.885, 6.291, 21.355], [2.854, 4.74, 19.974], [9.448, 2.326, 13.843], [0.524, 6.445, 16.692], [1.189, 2.773, 20.28], [9.386, 2.43, 15.861], [8.316, 8.012, 21.74], [9.348, 1.034, 23.53], [7.561, 0.897, 18.029], [2.749, 0.963, 20.042], [5.936, 1.036, 22.782], [8.134, 2.784, 23.876], [2.993, 8.035, 23.713], [6.826, 6.289, 22.157], [7.699, 4.337, 17.986], [5.326, 4.473, 18.764], [1.663, 9.78, 23.755], [3.93, 8.035, 21.884], [6.827, 2.785, 22.157], [8.767, 4.552, 19.702], [8.132, 6.279, 23.872], [2.855, 8.016, 20.087], [8.085, 3.849, 13.933], [4.242, 6.294, 17.383], [9.834, 8.134, 16.136], [9.35, 4.535, 23.517], [4.366, 9.795, 17.37], [3.456, 8.065, 18.129], [2.989, 1.032, 23.703], [10.412, 2.776, 22.813], [0.275, 8.002, 20.6], [6.827, 9.786, 22.16], [8.317, 4.537, 21.763], [2.395, 6.284, 21.919], [8.132, 9.78, 23.883], [10.411, 6.282, 22.816], [10.41, 9.78, 22.825], [5.936, 8.036, 22.784], [0.623, 4.53, 24.59], [3.937, 4.557, 21.852], [3.927, 1.024, 21.848], [6.205, 9.823, 18.412], [3.361, 4.492, 18.002], [0.419, 3.03, 16.994], [4.597, 4.817, 13.0], [9.348, 8.035, 23.525], [8.814, 8.012, 19.671], [2.991, 4.536, 23.702], [7.455, 2.767, 20.098], [8.327, 1.023, 21.774], [2.37, 9.778, 21.908], [9.859, 2.803, 18.818], [9.763, 9.77, 19.139], [1.264, 6.314, 20.16], [4.86, 9.785, 21.348], [0.623, 1.035, 24.599], [8.762, 1.007, 19.7], [6.248, 9.898, 14.823], [5.286, 8.004, 18.976], [0.221, 1.061, 20.554], [1.662, 2.782, 23.75], [0.622, 8.029, 24.597], [7.332, 9.826, 20.161], [1.212, 9.764, 20.121], [9.803, 6.308, 18.877], [4.146, 2.707, 17.299], [2.419, 2.82, 21.897], [1.967, 2.852, 18.494], [0.366, 10.001, 16.24], [1.987, 9.637, 18.273], [7.54, 3.076, 10.924], [1.803, 6.672, 18.245], [5.149, 2.457, 14.519], [10.177, 9.797, 11.946], [9.819, 4.935, 16.3], [6.086, 3.986, 11.915], [4.624, 10.251, 12.518], [7.897, 8.764, 15.469], [3.217, 0.974, 18.039], [6.262, 6.269, 18.084], [1.735, 4.588, 16.675], [7.577, 8.223, 18.024], [7.907, 4.408, 15.802], [6.424, 2.919, 16.081], [0.238, 4.551, 20.525], [7.424, 6.232, 20.028], [6.171, 2.688, 18.147]]}, "structure_after_r2SCAN": {"cell_angstrom": [10.5, 10.5, 30.0], "elements": "O O Si O Si Si Si O O O O Si O O O O O O O Si O Si O Si O Si Si O O Si O Si O O O O O Si O O Si O Si Si O O Si O O O O Si Si O O O Si O Si O O O O O O O O Si O Si Si O O O O O Hf O O Hf Hf Hf O O Hf O O O O O Hf O O Hf Hf Hf Hf O O O O O Hf O Hf O O O Hf O O O O O O O Hf Hf Hf Hf Hf O Hf Hf O O O O O O Hf O O Hf O O O Hf O O Hf O O O O Hg O O O Hg O O Hg O Hg Zr Zr O O Zr O O O Zr", "tags": "10101110010010010110101010010010010000111011101000000100111001110110001011212111111121122221121212111121122121122222111111212111111121111221111111111111111111111111", "positions_angstrom": [[3.635, 1.31, 10.276], [4.858, 1.587, 7.87], [4.933, 6.809, 9.737], [4.294, 5.002, 6.948], [0.665, 10.284, 12.85], [3.378, 0.961, 11.868], [2.322, 7.911, 14.139], [9.667, 4.363, 6.353], [8.791, 8.791, 8.496], [1.833, 0.46, 11.952], [9.619, 6.216, 8.016], [8.195, 3.984, 6.973], [3.996, 6.036, 10.784], [8.882, 0.385, 5.401], [7.023, 5.058, 6.617], [10.04, 3.763, 10.716], [2.601, 3.229, 6.137], [0.053, 0.781, 13.967], [8.288, 1.291, 12.469], [2.325, 1.642, 6.238], [1.263, 8.95, 13.53], [7.65, 1.052, 6.247], [3.684, 8.702, 14.521], [9.894, 7.629, 8.752], [5.827, 8.226, 13.065], [5.708, 5.776, 7.205], [1.197, 8.036, 6.477], [10.178, 5.833, 12.355], [0.794, 8.129, 8.074], [0.125, 5.529, 6.922], [5.907, 7.81, 10.513], [8.999, 10.402, 8.502], [2.305, 1.253, 7.841], [1.66, 7.449, 15.548], [0.942, 1.291, 5.495], [7.701, 0.554, 7.799], [5.988, 5.991, 8.793], [3.509, 1.893, 8.747], [7.298, 9.745, 11.341], [8.072, 7.436, 12.207], [3.253, 5.554, 12.151], [0.524, 9.231, 5.624], [6.772, 8.297, 11.76], [4.934, 9.388, 13.755], [0.252, 3.469, 13.25], [8.339, 3.732, 8.57], [0.407, 4.414, 11.965], [3.242, 3.494, 8.757], [4.696, 9.592, 7.313], [5.389, 7.23, 6.543], [7.774, 2.646, 6.194], [4.857, 0.524, 6.612], [4.173, 8.086, 7.221], [8.245, 5.582, 10.498], [3.883, 7.493, 8.715], [3.593, 0.827, 5.628], [8.498, 4.013, 10.142], [2.642, 6.746, 13.076], [9.155, 6.589, 11.37], [1.544, 5.079, 7.582], [6.196, 0.616, 5.714], [0.994, 1.487, 16.541], [3.62, 2.264, 12.789], [10.053, 7.449, 10.337], [0.556, 6.672, 5.856], [9.099, 0.582, 9.952], [1.973, 4.673, 11.654], [10.387, 0.167, 5.981], [2.803, 8.039, 6.36], [2.924, 4.26, 7.352], [8.639, 0.134, 11.436], [10.269, 0.291, 7.592], [4.262, 3.004, 21.159], [4.636, 1.251, 18.818], [5.329, 4.751, 22.6], [6.437, 6.287, 16.008], [1.054, 6.497, 23.576], [4.288, 6.508, 21.183], [2.293, 4.968, 19.828], [9.176, 2.439, 13.762], [0.099, 6.568, 16.496], [0.596, 2.964, 20.118], [8.963, 2.481, 15.739], [7.712, 8.225, 21.568], [8.739, 1.248, 23.354], [7.006, 1.108, 17.861], [2.163, 1.157, 19.866], [5.327, 1.25, 22.607], [7.525, 2.998, 23.701], [2.384, 8.249, 23.538], [6.217, 6.503, 21.981], [7.157, 4.536, 17.815], [4.784, 4.683, 18.628], [1.054, 9.994, 23.58], [3.323, 8.251, 21.708], [6.218, 3.0, 21.982], [8.201, 4.768, 19.536], [7.523, 6.493, 23.697], [2.282, 8.228, 19.889], [7.799, 3.966, 13.799], [3.731, 6.478, 17.214], [9.47, 8.252, 15.964], [8.741, 4.749, 23.341], [3.79, 10.015, 17.181], [2.897, 8.257, 17.912], [2.38, 1.246, 23.527], [9.803, 2.991, 22.638], [-0.305, 8.212, 20.436], [6.218, 10.0, 21.985], [7.71, 4.751, 21.59], [1.799, 6.511, 21.756], [7.523, 9.994, 23.707], [9.802, 6.496, 22.641], [9.801, 9.994, 22.649], [5.327, 8.25, 22.608], [0.014, 4.744, 24.414], [3.338, 4.774, 21.684], [3.324, 1.236, 21.679], [5.644, 10.031, 18.188], [2.845, 4.702, 17.866], [-0.071, 3.223, 16.858], [4.435, 4.843, 13.004], [8.739, 8.249, 23.35], [8.241, 8.218, 19.505], [2.382, 4.75, 23.526], [6.871, 2.971, 19.932], [7.717, 1.227, 21.602], [1.772, 9.983, 21.736], [9.314, 2.997, 18.676], [9.191, 9.974, 18.961], [0.682, 6.512, 20.0], [4.261, 9.999, 21.177], [0.014, 1.249, 24.423], [8.185, 1.2, 19.535], [5.915, 10.049, 14.892], [4.724, 8.226, 18.754], [-0.361, 1.248, 20.408], [1.053, 2.996, 23.574], [0.013, 8.243, 24.421], [6.744, 10.022, 19.973], [0.641, 9.96, 19.933], [9.24, 6.501, 18.748], [3.631, 2.919, 17.143], [1.824, 3.024, 21.732], [1.434, 3.093, 18.36], [-0.041, 10.171, 16.056], [1.408, 9.823, 18.08], [7.342, 3.147, 10.835], [1.268, 6.814, 18.094], [4.717, 2.601, 14.423], [9.912, 9.774, 11.966], [9.328, 5.066, 16.2], [5.91, 4.019, 11.879], [4.367, 10.313, 12.531], [7.577, 8.912, 15.391], [2.678, 1.189, 17.872], [5.727, 6.472, 17.878], [1.268, 4.766, 16.466], [7.036, 8.409, 17.836], [7.425, 4.577, 15.635], [5.952, 3.114, 15.95], [-0.339, 4.75, 20.387], [6.841, 6.445, 19.85], [5.63, 2.894, 18.007]]}, "run_times": ["melt and quench of 2 cells with the learned potential PET-MAD, 64 runs (164 atoms): 2,432 to 6,068 s each on 4 vCPUs (AMD EPYC, Intel Xeon).", "r²SCAN relaxation, 117 runs (164 atoms): 139 to 2,108 s each on 16 vCPUs (AMD EPYC, Intel Xeon).", "HSE06 single point, 2 runs (164 atoms): 415 to 482 s each on 16 vCPUs (AMD EPYC)."]}